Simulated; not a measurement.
{"formula": "InGa3N4", "space_group": "Cm", "property": "point defect", "of": {"defect": "In on Ga's site", "site": ["Ga", "2a", 0.7542, 0, 0.0913]}, "method": {"name": "r²SCAN supercell at one k-point, searched from several starting structures in PBEsol, corrected for its size, and set against HSE06's band edges", "program": "VASP 6.6.1, with our DFT code for the band edges and the permittivity, and pydefect 0.10.1 for the correction", "known_error": "This sort of defect wasn't checked systematically, but donors' levels deeper than 0.1 eV were 0.4 eV from measured ones on average, and anion vacancies' 0.6 eV; formation energies were 0.5 eV off for Schottky and Frenkel pairs, nearly all in halides, and a like calculation of neutral oxygen vacancies was 0.8 eV off."}, "notes": ["An electron that might trap itself beside it wasn't sought. Only the nearest neighbours are listed, so longer bonds may be left out.", "The remaining notes are on the crystal's structure and ground state.", "The gap in r²SCAN is typically 20 to 30% too narrow, by our tests."], "caution": "Some of these results are doubtful; see the notes after them.", "values": {"host_band_gap_eV": 2.18, "stable_charges": [0], "transition_levels": [], "formation_energy_with_fermi_level_at_valence_band_top_eV": {"0": 0.05}, "formation_energy_with_fermi_level_in_mid_gap_eV": 0.05, "growth_for_these_energies": {"chemical_potentials_from_elements_at_0_K_eV": {"In": 0.0, "Ga": -1.11}, "in_equilibrium_with": ["the phases into which the crystal would decompose, in its place", "elemental In", "solid GaN from the Materials Project"]}}, "structure": {"cell": {"a": 12.063, "b": 3.266, "c": 5.681, "beta": 117.8}, "sites": [["In", "2a", 0, 0, 0], ["Ga", "2a", 0.2459, 0, 0.5812], ["Ga", "2a", 0.4981, 0, 0.5038], ["Ga", "2a", 0.7542, 0, 0.0913], ["N", "2a", 0.1994, 0, 0.1997], ["N", "2a", 0.4265, 0, 0.7427], ["N", "2a", 0.6864, 0, 0.6925], ["N", "2a", 0.9374, 0, 0.2919]], "relaxed_in": "r²SCAN", "starting_structure": "an ordered model of a disordered alloy, made by putting other elements into a structure from the Materials Project or the Crystallography Open Database and relaxing it with the learned potential PET-OMat"}, "ground_state": {"method": "r²SCAN", "program": "our DFT code", "energy_above_hull_meV_per_atom": 55, "magnetic_order": "none"}, "notes_on_the_results": {"notes": ["Charges from +2 to −2 were calculated, in a supercell of 72 atoms whose images lie 9.8 Å apart. There, at one mean-value k-point, away from Γ, VASP relaxed 15 defect structures with PBEsol, and then, with r²SCAN, the best at each charge that the defect held. A relaxation stops, often at its first step in the second functional, once it is predicted to gain under 4 meV more in the first or 8 meV in the second, and that gain is counted. One that runs out of steps may have up to 50 meV left. The size correction (after Kumagai and Oba) uses a static permittivity of 10.6 to 11.5 by axis. Of three sites it is on the one that is lowest at a charge of 0, by 0.02 and 0.25 eV in PBEsol. Its other charges were started only there, and on another site its levels may differ.", "Aligned by the mean electrostatic potential, HSE06's valence-band top lies 0.54 eV below r²SCAN's, and its conduction-band bottom 0.25 eV above r²SCAN's, whose gap is 1.39 eV with the supercell's settings. Unless it is said below, a deep level stays put while those edges move, so its depth changes by that edge's shift.", "The defect is neutral at every Fermi level, with no level in the gap.", "At a charge of 0, it has 4 N at 2.12 to 2.16 Å, where Ga had 4 N at 1.96 to 2.02 Å.", "By these energies the crystal can't form from N₂ at 1000 K and 1 bar (−1.03 eV for N), so, of the growths that its competing phases allow, the one that needs the least of that gas is taken, whether or not it is the best. These energies put the crystal 55 meV per atom above its competing phases of other formulas, so it is taken as level with them, which narrows the chemical potentials' range or fixes them.", "No growth is in equilibrium with so unstable a crystal. Its own atoms' chemical potentials are on average 0.06 eV higher than those that are used, and one element's may be several times that, which would shift the formation energies, but not the levels."]}, "run_times": {"this_property": ["Our DFT code, r²SCAN single point (8 atoms, 96 k-points): 4 s on 4 vCPUs (AMD EPYC).", "Our DFT code, HSE06 single point with band energies (8 atoms, 225 k-points, bands at 1 k-point): 77 s on 16 vCPUs (AMD EPYC).", "Our DFT code, r²SCAN single point with band energies (8 atoms, 225 k-points, bands at 4 k-points): 9 s on 4 vCPUs (AMD EPYC).", "Our DFT code, r²SCAN DFPT Γ-point phonons, permittivity and Born charges with their ground state (8 atoms, 240 k-points, 1,080-point k-mesh for the density and further k-points of its own for the field's response): 61 s on 16 vCPUs (AMD EPYC).", "pydefect, finite-size charge corrections, 13 runs: 2 s each on 4 vCPUs (AMD EPYC), summing to 26 s.", "Its runs, timed or not, include those on the perfect crystal, and any on an element, but not those behind its hull of competing phases."]}}